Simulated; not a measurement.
{"formula": "Cu6TaNbSe8", "space_group": "F-43m", "property": "self-trapping of a carrier as a small polaron", "of": {"carrier": "hole"}, "method": {"name": "r²SCAN supercell at one k-point, searched from several distortions in PBEsol, with the carrier's self-interaction avoided by taking its energy from an orbital of the distorted, neutral cell and its forces from a run with a twentieth of it", "program": "VASP 6.6.1, with our DFT code for the permittivities", "known_error": "In 34 cases in oxides and halides, of which only three were free holes, it agreed with measurement on whether a carrier traps itself."}, "notes": ["A starting distortion around a single atom was calculated for Cu and Se, and for no other element.", "Only a few of the crystal's bonds and sites were distorted, so a trap elsewhere isn't ruled out.", "The values leave out spin–orbit coupling.", "The remaining notes are on the crystal's structure and ground state.", "r²SCAN puts Cu's and Ag's filled d levels too high, so such a compound's gap is typically 0.6 to 1.1 eV too narrow, and can close."], "values": {"trapping_energy_eV": 0.0}, "structure": {"cell": {"a": 11.33}, "sites": [["Cu", "24f", 0.2503, 0, 0], ["Ta", "4a", 0, 0, 0], ["Nb", "4b", 0.5, 0.5, 0.5], ["Se", "16e", 0.1245, 0.1245, 0.1245], ["Se", "16e", 0.6247, 0.6247, 0.6247]], "relaxed_in": "r²SCAN", "starting_structure": "a calculated one from the Materials Project"}, "ground_state": {"method": "r²SCAN", "program": "our DFT code", "energy_above_hull_meV_per_atom": 0, "magnetic_order": "none"}, "notes_on_the_results": {"notes": ["The supercell has 64 atoms, and its images lie 11.3 Å apart. In that cell, at one mean-value k-point, away from Γ, VASP relaxed seven starting distortions with PBEsol, in which none bound the hole, and then the likeliest of them with r²SCAN. In r²SCAN, at that k-point, the undistorted cell's highest filled orbital is 61% on Cu and 39% on Se, counting only what lies within spheres about the atoms.", "No self-trapped hole was found. From the likeliest starting structure it spread too far to count as localised in both functionals, even when the forces that it exerts on the atoms were artificially increased. So the trapping energy is given as 0. A large polaron, wider than the cell, isn't ruled out."]}, "run_times": {"this_property": ["Our DFT code, r²SCAN single point (16 atoms, 3×3×3 k-mesh): 14 s on 4 vCPUs (AMD EPYC).", "Our DFT code, r²SCAN DFPT Γ-point phonons, permittivity and Born charges with their ground state (16 atoms, 4×4×4 k-mesh, further k-points of its own for the field's response): 63 s on 16 vCPUs (AMD EPYC).", "pydefect, finite-size charge corrections, 2 runs: 3 s each on 4 vCPUs (Intel Xeon)."]}}